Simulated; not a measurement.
{"formula": "RbNa2LiF4", "space_group": "Cmcm", "property": "band gap", "method": {"name": "HSE06, without phonons or spin–orbit coupling, but for the values that name the coupling", "program": "dft"}, "values": {"band_gap_eV": 8.49, "gap_type": "direct", "valence_top_at": "Γ", "conduction_bottom_at": "Γ", "least_direct_gap_eV": 8.49, "band_gap_with_spin_orbit_eV": 8.47}, "structure": {"cell": {"a": 3.369, "b": 11.595, "c": 11.289}, "sites": [["Rb", "4c", 0, 0.1026, 0.25], ["Na", "8f", 0, 0.3674, 0.044], ["Li", "4c", 0, 0.8342, 0.25], ["F", "4a", 0, 0, 0], ["F", "4c", 0, 0.4089, 0.25], ["F", "8f", 0, 0.253, 0.6168]], "relaxed_in": "r²SCAN", "starting_structure": "a calculated one from the Alexandria database"}, "ground_state": {"method": "r²SCAN", "program": "dft", "energy_above_hull_meV_per_atom": 22, "band_gap_eV": 7.18, "magnetic_order": "none"}, "notes_on_the_results": {"notes": ["The gap with spin–orbit coupling is HSE06's, less the 0.02 eV that the coupling takes from the gap in r²SCAN on this structure."], "on_the_method": {"known_error": "In our tests on 19 halides to which it gave over 6 eV, HSE06 was 2 eV narrower than the measured gap on average."}}, "run_times": {"this_property": ["HSE06 single point with band energies (16 atoms, 24 k-points, bands at 4 k-points): 11 s on 16 vCPUs (Intel Xeon).", "r²SCAN+SOC single point with band energies (16 atoms, 48 k-points, with a search for the band edges over many further k-points): 6 s on 16 vCPUs (AMD EPYC).", "Together these used 4.5 vCPU-minutes.", "Of these, the runs added for a study of the band edges with spin–orbit coupling (methods run: r²SCAN+SOC) used 96 vCPU-seconds.", "A calculation may also rest on runs that weren't added for it."]}}